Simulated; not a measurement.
{"material": "amorphous Ta₀.₉La₀.₁O₂.₄ on 4H-SiC", "family": "amorphous insulators on GaN and silicon carbide", "design": {"channel": "4H-SiC", "host": "Ta", "guest": "La", "share": 0.1, "nitrogen": 0}, "what": "one cell of amorphous Ta₀.₉La₀.₁O₂.₄", "formula": "La3Ta27O72", "method": "Quenched from the melt with the learned potential PET-MAD, which also gave the vibrations, and relaxed with its cell in r²SCAN (our DFT code). The gap with vibrations is from one snapshot, so its difference from the gap at rest is noisy. A gap is at Γ. It passes over one filled level for every 20 anions, and up to as many empty ones that are spread over fewer than ten atoms. The optical permittivity is from r²SCAN in VASP.", "check_against_measurements": {"summary": "Barriers for holes were compared with 18 photoemission values from three groups, mostly of simple oxides on GaN. A change of insulator within one group's values was 0.63 eV off, against 1.03 eV for predicting no change, but among the metal oxides alone it was hardly better than predicting no change. Barriers for electrons failed the same check (1.6 eV off, no better than no change), and oxynitrides, the interface's own dipole and the other properties are unchecked.", "properties": {"barrier for holes": {"bar": "missed, with an error in a change of 0.63 eV, where 0.5 was allowed and predicting no change gives 1.03", "least_change_taken_as_resolved": "0.65 eV"}}, "failed": {"barrier for electrons": "an error in a change of 1.63 eV, against a bar of 0.50 and 1.60 for predicting no change"}}, "known_limit": "Against 12 measured cases on GaN and SiC, ten of this method's conduction edges were within about 0.8 eV, as often high as low. MgO's was about 3 eV too low, and that of an oxide of Al and Ti 1.5 eV too high. So a change in the barrier for electrons between insulators was no better than predicting none.", "caveats": ["By our own rule, a cell is partly crystallised if its cations' strongest Bragg peak is over half a perfect crystal's. Glassy ones have 0.15 to 0.4 of it, and some lie between.", "The hybrid's gaps of these glasses can miss those of real films by about 2 eV either way. Silica's is 9.9 eV against a measured 8.9 (Afanas'ev and Stesmans, 2000), and MgO's barriers on GaN are 2.3 eV for holes and 0.1 for electrons, against a measured 1.2 and 2.8 (Supardan and colleagues, 2019)."], "quench_ps": 14.1, "partly_crystallised": false, "density_g_cm3": 6.893, "optical_permittivity_zz": 3.906, "gap_ev": {"r2scan": 4.113, "hse06": 5.177, "dielectric_dependent_pbe0": 6.0, "dielectric_dependent_pbe0_with_vibrations": 5.759}, "cations": {"La": {"anions_around": 6.667, "median_bond_angstrom": 2.495}, "Ta": {"anions_around": 5.519, "median_bond_angstrom": 1.952}}, "largest_force_left_ev_angstrom": 0.053, "structure_from_learned_potential": {"lattice_angstrom": [[11.57, 0.0, 0.0], [0.0, 11.57, 0.0], [0.0, 0.0, 11.57]], "sites_fractional": [["O", 0.1053, 0.2882, 0.8158], ["Ta", 0.492, 0.5413, 0.0345], ["Ta", 0.4125, 0.533, 0.5038], ["Ta", 0.8026, 0.6299, 0.0775], ["O", 0.0856, 0.9173, 0.2608], ["O", 0.8523, 0.615, 0.9106], ["O", 0.2417, 0.9609, 0.9858], ["Ta", 0.1667, 0.2556, 0.4696], ["Ta", 0.3069, 0.0968, 0.7099], ["O", 0.6026, 0.6679, 0.7928], ["O", 0.7514, 0.2283, 0.0592], ["O", 0.6651, 0.9119, 0.8159], ["Ta", 0.7051, 0.3434, 0.4611], ["Ta", 0.2563, 0.7904, 0.6183], ["O", 0.3649, 0.4881, 0.1228], ["O", 0.5268, 0.1545, 0.9907], ["O", 0.8132, 0.6477, 0.2431], ["O", 0.8626, 0.4814, 0.0936], ["Ta", 0.3293, 0.8141, 0.9863], ["O", 0.1913, 0.3915, 0.3885], ["Ta", 0.176, 0.9855, 0.1319], ["La", 0.8801, 0.8647, 0.2681], ["O", 0.526, 0.5051, 0.6252], ["O", 0.1034, 0.165, 0.3498], ["O", 0.4113, 0.7583, 0.6501], ["O", 0.3919, 0.5386, 0.3462], ["O", 0.4678, 0.1111, 0.6836], ["O", 0.4762, 0.52, 0.8759], ["O", 0.7227, 0.0651, 0.6501], ["Ta", 0.6196, 0.1857, 0.6759], ["O", 0.944, 0.2641, 0.2154], ["O", 0.6398, 0.6116, 0.0678], ["Ta", 0.4458, 0.9545, 0.2568], ["O", 0.4195, 0.6879, 0.0436], ["O", 0.9005, 0.8802, 0.7851], ["O", 0.7193, 0.4219, 0.8817], ["O", 0.3927, 0.3751, 0.5071], ["Ta", 0.0012, 0.3943, 0.128], ["O", 0.2684, 0.5969, 0.5567], ["O", 0.2018, 0.6187, 0.2651], ["O", 0.582, 0.878, 0.3335], ["O", 0.1629, 0.3753, 0.1612], ["Ta", 0.5931, 0.4813, 0.7653], ["O", 0.3724, 0.3171, 0.2685], ["O", 0.1799, 0.1758, 0.6349], ["O", 0.0063, 0.5841, 0.5128], ["Ta", 0.1752, 0.7761, 0.3028], ["O", 0.9133, 0.0034, 0.4183], ["O", 0.1983, 0.8017, 0.4691], ["La", 0.0138, 0.741, 0.874], ["O", 0.7936, 0.4787, 0.4366], ["O", 0.3138, 0.1767, 0.4588], ["Ta", 0.8495, 0.4889, 0.7986], ["O", 0.6129, 0.8446, 0.5978], ["O", 0.2992, 0.0635, 0.198], ["O", 0.7051, 0.1693, 0.8284], ["O", 0.059, 0.0825, 0.0818], ["O", 0.115, 0.384, 0.5969], ["O", 0.2135, 0.7368, 0.9136], ["Ta", 0.8044, 0.0059, 0.7978], ["O", 0.9838, 0.4869, 0.2809], ["O", 0.1328, 0.7191, 0.6899], ["O", 0.9944, 0.2231, 0.5187], ["O", 0.2192, 0.8124, 0.1386], ["O", 0.2564, 0.9412, 0.6825], ["Ta", 0.8996, 0.1506, 0.0709], ["Ta", 0.9089, 0.5886, 0.3748], ["Ta", 0.5511, 0.8089, 0.7547], ["O", 0.0139, 0.7243, 0.3326], ["O", 0.7863, 0.7414, 0.4346], ["O", 0.5506, 0.3171, 0.7891], ["Ta", 0.4531, 0.2449, 0.3935], ["O", 0.9996, 0.5548, 0.7517], ["O", 0.7004, 0.3288, 0.6254], ["Ta", 0.1157, 0.5432, 0.6287], ["O", 0.5767, 0.2045, 0.5077], ["Ta", 0.6336, 0.2628, 0.9537], ["O", 0.869, 0.0659, 0.2144], ["O", 0.2211, 0.5112, 0.7646], ["Ta", 0.6318, 0.7774, 0.4547], ["O", 0.9714, 0.285, 0.0046], ["O", 0.5779, 0.3691, 0.3671], ["Ta", 0.0121, 0.2359, 0.689], ["O", 0.8902, 0.7686, 0.0683], ["O", 0.9021, 0.3462, 0.7318], ["O", 0.5408, 0.6494, 0.4595], ["O", 0.9382, 0.1065, 0.7371], ["O", 0.4323, 0.8512, 0.8608], ["O", 0.2988, 0.3606, 0.9481], ["Ta", 0.1707, 0.4186, 0.8839], ["O", 0.8529, 0.0434, 0.9552], ["O", 0.7473, 0.5414, 0.6942], ["O", 0.334, 0.862, 0.3216], ["Ta", 0.9345, 0.1453, 0.3589], ["Ta", 0.2698, 0.4664, 0.2549], ["La", 0.3695, 0.2321, 0.0747], ["O", 0.2963, 0.1346, 0.8545], ["O", 0.5456, 0.3767, 0.0437], ["O", 0.4509, 0.9098, 0.1086], ["O", 0.4919, 0.1132, 0.2994], ["O", 0.7947, 0.2279, 0.3986], ["O", 0.0704, 0.492, 0.9903]]}, "structure_after_r2scan": {"lattice_angstrom": [[11.543, -0.007, -0.095], [-0.007, 11.412, -0.252], [-0.095, -0.252, 11.81]], "sites_fractional": [["O", 0.1109, 0.2791, 0.8136], ["Ta", 0.4914, 0.5437, 0.0337], ["Ta", 0.4116, 0.5387, 0.5124], ["Ta", 0.8006, 0.6329, 0.082], ["O", 0.0884, 0.9116, 0.2713], ["O", 0.8527, 0.6187, 0.9188], ["O", 0.2693, 0.9893, 0.0151], ["Ta", 0.1666, 0.2591, 0.4656], ["Ta", 0.3092, 0.0982, 0.6977], ["O", 0.5995, 0.6731, 0.8033], ["O", 0.7513, 0.2209, 0.0553], ["O", 0.6625, 0.9211, 0.8128], ["Ta", 0.7021, 0.3493, 0.4634], ["Ta", 0.257, 0.7817, 0.6136], ["O", 0.3839, 0.4992, 0.1407], ["O", 0.5298, 0.1504, 0.9729], ["O", 0.8132, 0.6459, 0.2445], ["O", 0.8618, 0.4813, 0.0903], ["Ta", 0.3309, 0.8284, 0.9849], ["O", 0.1914, 0.39, 0.3839], ["Ta", 0.1783, 0.9845, 0.1533], ["La", 0.8797, 0.8609, 0.2759], ["O", 0.5228, 0.5059, 0.6338], ["O", 0.0991, 0.1625, 0.3462], ["O", 0.4141, 0.7511, 0.6492], ["O", 0.368, 0.5553, 0.3626], ["O", 0.4689, 0.1114, 0.672], ["O", 0.4741, 0.5165, 0.8757], ["O", 0.7204, 0.0637, 0.6428], ["Ta", 0.6206, 0.1905, 0.6692], ["O", 0.9401, 0.2617, 0.2112], ["O", 0.6355, 0.6216, 0.0691], ["Ta", 0.4484, 0.9484, 0.2671], ["O", 0.4054, 0.6876, 0.0252], ["O", 0.8936, 0.8783, 0.767], ["O", 0.7218, 0.4196, 0.8789], ["O", 0.3931, 0.3801, 0.5028], ["Ta", 0.9977, 0.3927, 0.1289], ["O", 0.266, 0.5919, 0.5752], ["O", 0.1939, 0.6117, 0.2429], ["O", 0.5802, 0.8683, 0.3469], ["O", 0.1607, 0.3783, 0.1596], ["Ta", 0.5921, 0.4821, 0.7699], ["O", 0.3735, 0.3111, 0.2602], ["O", 0.1804, 0.1743, 0.6256], ["O", 0.0085, 0.5783, 0.5149], ["Ta", 0.1776, 0.766, 0.2996], ["O", 0.9076, 0.0102, 0.4165], ["O", 0.2066, 0.7817, 0.4643], ["La", 0.0034, 0.7572, 0.8719], ["O", 0.7914, 0.4843, 0.4411], ["O", 0.3147, 0.1803, 0.4539], ["Ta", 0.85, 0.4927, 0.8029], ["O", 0.6162, 0.8353, 0.6038], ["O", 0.3029, 0.0613, 0.2247], ["O", 0.7108, 0.1752, 0.8199], ["O", 0.0577, 0.0665, 0.0867], ["O", 0.1217, 0.385, 0.5979], ["O", 0.2034, 0.7764, 0.9061], ["Ta", 0.803, 0.0102, 0.7854], ["O", 0.9766, 0.4822, 0.2824], ["O", 0.1303, 0.7262, 0.689], ["O", 0.9936, 0.229, 0.5138], ["O", 0.2153, 0.8158, 0.1331], ["O", 0.2634, 0.9411, 0.6669], ["Ta", 0.9005, 0.141, 0.0698], ["Ta", 0.9091, 0.5895, 0.3798], ["Ta", 0.5488, 0.8111, 0.7568], ["O", 0.0163, 0.7193, 0.339], ["O", 0.7926, 0.7372, 0.4393], ["O", 0.5504, 0.3154, 0.783], ["Ta", 0.4533, 0.2469, 0.3882], ["O", 0.9896, 0.5716, 0.7502], ["O", 0.7061, 0.3316, 0.6245], ["Ta", 0.1104, 0.5467, 0.6382], ["O", 0.574, 0.2128, 0.5067], ["Ta", 0.6387, 0.263, 0.95], ["O", 0.8671, 0.0606, 0.2112], ["O", 0.2073, 0.5125, 0.7803], ["Ta", 0.6362, 0.7686, 0.4614], ["O", 0.9761, 0.2717, 0.0081], ["O", 0.5743, 0.3727, 0.368], ["Ta", 0.0157, 0.2358, 0.6815], ["O", 0.883, 0.7758, 0.0793], ["O", 0.912, 0.3522, 0.7312], ["O", 0.5501, 0.6349, 0.4622], ["O", 0.9383, 0.1075, 0.7248], ["O", 0.4304, 0.8609, 0.8611], ["O", 0.3012, 0.3593, 0.963], ["Ta", 0.1718, 0.4109, 0.8914], ["O", 0.858, 0.0415, 0.9417], ["O", 0.7445, 0.5463, 0.7044], ["O", 0.3339, 0.8502, 0.3187], ["Ta", 0.9299, 0.1491, 0.3535], ["Ta", 0.2767, 0.4596, 0.2531], ["La", 0.3606, 0.1919, 0.0482], ["O", 0.2991, 0.1306, 0.8433], ["O", 0.5549, 0.3825, 0.0348], ["O", 0.46, 0.9076, 0.1198], ["O", 0.5033, 0.1067, 0.3084], ["O", 0.7919, 0.2348, 0.3952], ["O", 0.0628, 0.4815, 0.9886]]}, "run_times": ["r²SCAN and HSE06 on the channel's crystal in our DFT code (8 atoms): 8 s on 16 vCPUs (Intel Xeon).", "melt, quench and vibrations of the glass with PET-MAD, 6 runs (102 atoms): 1,970 to 2,643 s each on 4 vCPUs (AMD EPYC).", "r²SCAN relaxation of the glass in our DFT code, 6 runs (102 atoms): 142 to 890 s each on 16 vCPUs (AMD EPYC, Intel Xeon).", "levels of the glass in our DFT code, once with HSE06 and twice with dielectric-dependent PBE0, 6 runs (102 atoms): 246 to 553 s each on 16 vCPUs (AMD EPYC).", "melt and quench of the insulator on the channel with PET-MAD, 10 runs (275 atoms): 1,286 to 1,705 s each on 16 vCPUs (AMD EPYC).", "r²SCAN relaxation of the stack in our DFT code, 10 runs (371 atoms): 244 to 424 s each on 16 vCPUs (AMD EPYC, Intel Xeon)."]}